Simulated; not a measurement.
{"formula": "Cs2LiCuCl4", "space_group": "Fddd", "property": "electric field gradients and quadrupole couplings", "method": {"name": "r²SCAN+rVV10", "program": "dft", "known_error": "In our tests on 74 crystals, 83 quadrupole couplings of various elements lay typically 10% from the measured ones, and within 25% four times in five, though small ones can be far off."}, "notes": ["The gradients are for atoms at rest. Vzz is the tensor's principal value of largest size. A coupling is the size of eQVzz/h, for the isotope's tabulated quadrupole moment Q (Stone, IAEA, INDC(NDS)-0833, 2021).", "The remaining notes are on the crystal's structure and ground state.", "r²SCAN binds monovalent Cu in halides too weakly against divalent Cu and the metal, by 0.3 to 0.5 eV for each Cu atom in our tests against measurement. So it makes the real CuCl, CuBr and CuI unstable, and halides with less Cu too stable.", "r²SCAN+rVV10 puts Cu's and Ag's filled d levels too high, so such a compound's gap is typically 1 to 2 eV too narrow, and can close."], "caution": "Some of these results are doubtful; see the notes after them.", "values": {"sites": {"Cs": {"Vzz_1e21_V_per_m2": -4.46, "asymmetry": 0.95, "isotope": "133Cs", "quadrupole_coupling_size_MHz": 0.37, "highest_NQR_line_MHz": 0.072}, "Li": {"Vzz_1e21_V_per_m2": -0.008, "asymmetry": 0.29, "isotope": "7Li", "quadrupole_coupling_size_MHz": 0.0075, "highest_NQR_line_MHz": 0.0038}, "Cu": {"Vzz_1e21_V_per_m2": 0.68, "asymmetry": 0.18, "Vzz_axis": "along c", "isotope": "63Cu", "quadrupole_coupling_size_MHz": 3.64, "highest_NQR_line_MHz": 1.83}, "Cl": {"Vzz_1e21_V_per_m2": 5.52, "asymmetry": 0.51, "isotope": "35Cl", "quadrupole_coupling_size_MHz": 10.9, "highest_NQR_line_MHz": 5.68}}}, "structure": {"origin_choice": 2, "cell": {"a": 5.675, "b": 13.386, "c": 23.848}, "sites": [["Cs", "16g", 0.125, 0.125, 0.4483], ["Li", "8a", 0.125, 0.125, 0.125], ["Cu", "8b", 0.125, 0.125, 0.625], ["Cl", "32h", 0.122, 0.2748, 0.9281]], "relaxed_in": "r²SCAN+rVV10", "starting_structure": "a calculated one from the Alexandria database"}, "ground_state": {"method": "r²SCAN+rVV10", "program": "dft", "energy_above_hull_meV_per_atom": 11, "magnetic_order": "none"}, "notes_on_the_results": {"notes": ["By Löwdin's projections, Cu's d orbitals hold 9.88 electrons, and dxy + dx²−y² − (dxz + dyz)/2 − dz² is 0.00, with z along the axis of Vzz. These counts move charge from anions to cations, so they compare only between sites with like neighbours, and to about 0.03 electron. A positive imbalance makes Vzz more positive, but uneven p orbitals, which aren't counted, often outweigh it.", "Where the asymmetry is near 1, Vzz's sign and axis say little."]}, "run_times": {"this_property": ["r²SCAN+rVV10 single point with electric field gradients (16 atoms, 120 k-points): 11 s on 16 vCPUs (Intel Xeon).", "r²SCAN+rVV10 single point (16 atoms, 120 k-points): 22 s on 16 vCPUs (Intel Xeon).", "Together these used 8.8 vCPU-minutes."]}}